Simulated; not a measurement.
{"material": "amorphous SiO₂/largely crystalline HfO₂ with an oxide layer of Ba, at 3.6×10¹⁴ cations/cm²", "family": "thinner and thicker dipole layers between amorphous silica and largely crystalline hafnia", "design": {"dopant": "Ba", "codopant": null, "share": 50, "cations": 4}, "added_cations_1e14_per_cm2": {"Ba": 3.63}, "method": "Learned potentials made this structure. NEP89 quenched the two films, and PET-MAD relaxed them, and then, with every mass set to 25 u, melted the middle of the stack at 5000 K, held it at 3200 K for 4.5 ps, cooled it to 1400 K in 9 ps and then to 100 K, and relaxed it. r²SCAN at 500 eV (PAW, Γ point, dipole correction) then relaxed it for up to 12 steps, towards 0.12 eV/Å. Atoms tagged 0 stayed where the potentials put them, and those tagged 2 moved as one body. The undoped stacks' and crystalline oxides' values were calculated beforehand in the DFT code, with the same PAW files. A threshold shift is the vacuum step of a blank, which is the same stack with a layer of HfO₂, less this stack's. The blank's layer has as many cations as this one. What HSE06 adds to the blank is taken from a blank with eight. No cell was tested for whether bonds still join the silica to the hafnia.", "check_against_measurements": "At this dose the method failed its check. With La, Al and Y, mean shifts from the blank were 0.165 V off, where predicting no shift gives 0.166, though the three came out in the measured order. From the stack with no layer, which wasn't the check's zero, they were 0.05 V off. The measured values were interpolated or scaled from other doses, and the other elements and quantities are unchecked at this one. No measured shift was compared for Ba.", "limits": "There is no silicon channel, gate metal or fixed charge, and the layer was put at the interface by hand. The potentials have no explicit long-range electrostatics. PET-MAD's energies favour large dipoles more than r²SCAN's do, so it probably exaggerates differences between layers. The slab's free faces can set its gap. The melt's height is fixed by an assumed volume for each oxide, which the added thickness mostly repeats.", "note": "This is one small glass. Its step scatters from glass to glass by 0.6 to 1.2 V, depending on the layer, so only the mean of many is a prediction. A state's shares are as the DFT code divides it among the atoms, and another division would give other shares.", "zero_of_the_shifts": "The blank only adds HfO₂ to HfO₂, which should shift nothing, yet its vacuum step lies 0.21 ± 0.05 V from that of the stack with no layer, for an unknown cause. So the zero of these shifts is unsure by about that much, and those from the blank were mostly more negative than the measured ones.", "threshold_shift_of_all_cells_V": {"mean": -0.871, "standard_error": 0.087, "cells": 127, "mean_from_the_stack_with_no_layer": -0.658}, "r2SCAN": {"vacuum_step_hafnia_less_silica_eV": -0.389, "slab_gap_eV": 4.25, "highest_filled_state_shares": {"Si": 0.0, "O": 0.93, "Hf": 0.06, "Ba": 0.01}, "lowest_empty_state_shares": {"Si": 0.16, "O": 0.68, "Hf": 0.04, "Ba": 0.12}, "threshold_shift_V": -1.143, "largest_force_left_eV_per_angstrom": 0.077, "dopants": {"Ba": {"effective_coordination_number": 5.63, "oxygen_bond_angstrom": 2.686, "share_of_its_oxygens_on_Si": 0.43, "share_of_its_oxygens_on_Hf": 0.71}}, "Si_O_Si_bridges": 45, "oxygens_on_one_Si": 6, "O_O_bonds": 0}, "structure_from_the_learned_potentials": {"cell_angstrom": [10.5, 10.5, 28.0], "elements": "Si O O Si O O O O O O O O O O Si O O O O Si O Si O Si O O O Si O O Si O Si Si O O O O O Si O O Si Si Si Si Si O O O O O O Si Si O O O Si Si Si Si O O O O O O Si Si O O O O Hf O O Hf Hf O O Hf O O O O O Hf Hf O O Hf Hf O O Hf O O O O O Hf O O O Hf Hf Hf O O Hf O O O Hf O O O O O O O O Hf O Hf Hf Hf Hf O O O O O O O O Hf Hf Hf Hf O O O O Ba O Ba O O Ba Ba", "tags": "10011111001101001000000010101101100110010001010000011001001111001111100122122122222111111222112121112121222112121222112211221121211122121222111111111111", "positions_angstrom": [[5.158, 5.094, 9.914], [6.033, 1.217, 6.378], [3.886, 8.082, 8.694], [3.274, 3.164, 11.161], [10.197, 0.233, 10.027], [0.087, 6.703, 11.763], [7.741, 10.116, 10.194], [5.175, 2.26, 14.774], [4.447, 2.524, 8.104], [1.002, 2.716, 5.341], [6.287, 3.994, 10.297], [7.823, 2.146, 11.327], [8.086, 0.843, 8.064], [1.454, 7.838, 9.805], [3.244, 1.565, 8.634], [6.092, 9.52, 7.91], [2.078, 3.693, 12.049], [9.304, 9.105, 8.113], [6.905, 5.936, 6.106], [1.547, 9.244, 5.945], [5.449, 5.414, 8.357], [9.769, 4.477, 8.574], [0.288, 3.91, 7.473], [2.596, 6.413, 6.068], [6.499, 0.096, 12.446], [10.462, 9.365, 5.666], [9.02, 10.491, 12.376], [6.982, 0.121, 7.08], [2.634, 2.031, 14.234], [3.759, 4.344, 10.169], [2.14, 1.703, 5.956], [8.419, 4.91, 11.295], [4.371, 6.878, 12.287], [4.805, 9.402, 8.881], [7.857, 9.764, 6.012], [8.741, 3.355, 9.21], [2.752, 7.291, 12.042], [8.753, 5.523, 7.883], [1.642, 5.239, 5.47], [4.133, 1.874, 13.627], [5.622, 3.816, 6.205], [9.032, 7.354, 6.049], [8.516, 5.862, 6.319], [7.743, 0.535, 11.52], [4.952, 2.414, 6.554], [10.499, 0.018, 11.642], [9.152, 8.893, 6.477], [4.192, 6.049, 6.048], [2.104, 0.169, 5.404], [2.278, 7.878, 5.363], [9.487, 4.816, 5.458], [2.868, 1.92, 10.155], [0.862, 9.168, 11.966], [5.515, 5.344, 6.721], [2.284, 7.912, 8.445], [4.994, 9.706, 10.495], [2.138, 6.531, 7.623], [2.01, 1.713, 7.592], [8.909, 10.344, 9.074], [1.322, 7.687, 11.4], [10.059, 5.204, 11.413], [7.809, 3.586, 10.517], [3.814, 0.082, 8.472], [1.738, 9.137, 7.548], [0.106, 4.969, 9.886], [0.719, 1.204, 12.411], [5.092, 6.421, 10.863], [4.418, 2.627, 12.204], [5.073, 9.847, 12.107], [0.465, 4.179, 5.883], [3.65, 2.209, 5.606], [5.03, 8.357, 12.707], [7.382, 9.992, 22.593], [2.134, 2.981, 22.61], [7.423, 8.324, 18.452], [2.134, 9.985, 22.598], [4.577, 6.478, 22.659], [2.466, 8.121, 18.505], [6.006, 2.981, 21.118], [9.821, 2.984, 22.656], [7.381, 2.988, 22.586], [0.761, 9.986, 21.126], [9.823, 6.488, 22.65], [10.265, 4.287, 12.713], [10.243, 2.982, 15.142], [1.004, 9.932, 19.031], [3.571, 2.875, 18.61], [4.841, 2.849, 16.821], [7.418, 4.577, 18.362], [2.134, 6.488, 22.608], [4.577, 2.976, 22.654], [0.763, 2.987, 21.135], [2.578, 4.723, 18.429], [9.902, 6.504, 15.121], [10.146, 4.735, 20.841], [4.827, 10.014, 17.404], [2.17, 8.233, 20.646], [6.175, 9.961, 19.054], [9.18, 7.874, 17.707], [3.676, 4.396, 16.645], [7.418, 8.235, 20.641], [10.463, 6.468, 16.928], [10.145, 8.237, 20.835], [3.628, 8.651, 16.637], [2.173, 4.738, 20.653], [8.676, 8.236, 22.223], [3.426, 1.228, 22.231], [7.372, 1.276, 18.584], [3.595, 6.477, 18.444], [7.42, 4.743, 20.637], [2.34, 1.226, 18.533], [4.577, 9.978, 22.657], [9.096, 4.97, 17.353], [9.823, 9.986, 22.649], [8.673, 1.236, 22.22], [7.417, 1.236, 20.635], [0.794, 1.197, 17.156], [6.671, 6.45, 18.792], [10.145, 1.239, 20.836], [4.89, 1.229, 20.835], [3.508, 9.955, 18.904], [6.435, 4.256, 16.674], [4.895, 4.732, 20.844], [3.426, 8.228, 22.232], [6.206, 2.986, 18.982], [0.951, 2.838, 13.485], [8.673, 4.735, 22.223], [10.293, 9.755, 17.368], [6.008, 9.982, 21.124], [1.032, 3.022, 18.974], [8.571, 10.228, 18.233], [1.142, 8.232, 16.911], [2.17, 1.24, 20.647], [4.894, 8.229, 20.841], [1.057, 6.511, 18.974], [7.383, 6.487, 22.602], [8.698, 2.663, 18.122], [0.764, 6.486, 21.132], [6.012, 6.482, 21.129], [3.429, 4.729, 22.237], [10.437, 3.109, 17.179], [6.407, 8.7, 16.77], [3.614, 1.05, 16.831], [6.25, 1.087, 16.951], [4.104, 0.238, 13.091], [7.631, 10.347, 14.985], [9.968, 10.036, 15.472], [1.959, 9.761, 14.746], [4.623, 5.918, 13.498], [1.154, 4.742, 16.964], [8.336, 4.793, 14.522], [4.878, 6.483, 15.979]]}, "structure_after_r2SCAN": {"cell_angstrom": [10.5, 10.5, 28.0], "elements": "Si O O Si O O O O O O O O O O Si O O O O Si O Si O Si O O O Si O O Si O Si Si O O O O O Si O O Si Si Si Si Si O O O O O O Si Si O O O Si Si Si Si O O O O O O Si Si O O O O Hf O O Hf Hf O O Hf O O O O O Hf Hf O O Hf Hf O O Hf O O O O O Hf O O O Hf Hf Hf O O Hf O O O Hf O O O O O O O O Hf O Hf Hf Hf Hf O O O O O O O O Hf Hf Hf Hf O O O O Ba O Ba O O Ba Ba", "tags": "10011111001101001000000010101101100110010001010000011001001111001111100122122122222111111222112121112121222112121222112211221121211122121222111111111111", "positions_angstrom": [[5.195, 5.094, 9.907], [6.033, 1.217, 6.378], [3.886, 8.082, 8.694], [3.355, 3.15, 11.162], [10.268, 0.212, 9.963], [0.304, 6.459, 11.874], [7.816, 10.15, 10.218], [5.427, 1.867, 14.565], [4.447, 2.524, 8.104], [1.002, 2.716, 5.341], [6.334, 4.018, 10.304], [7.822, 2.174, 11.381], [8.086, 0.843, 8.064], [1.46, 7.746, 9.801], [3.244, 1.565, 8.634], [6.092, 9.52, 7.91], [2.242, 3.716, 12.125], [9.304, 9.105, 8.113], [6.905, 5.936, 6.106], [1.547, 9.244, 5.945], [5.449, 5.414, 8.357], [9.769, 4.477, 8.574], [0.288, 3.91, 7.473], [2.596, 6.413, 6.068], [6.626, -0.025, 12.452], [10.462, 9.365, 5.666], [9.164, 10.578, 12.357], [6.982, 0.121, 7.08], [2.82, 1.846, 14.156], [3.808, 4.345, 10.174], [2.14, 1.703, 5.956], [8.479, 4.912, 11.318], [4.45, 6.828, 12.221], [4.805, 9.402, 8.881], [7.857, 9.764, 6.012], [8.751, 3.346, 9.217], [2.863, 7.374, 12.024], [8.753, 5.523, 7.883], [1.642, 5.239, 5.47], [4.279, 1.666, 13.486], [5.622, 3.816, 6.205], [9.032, 7.354, 6.049], [8.516, 5.862, 6.319], [7.831, 0.558, 11.554], [4.952, 2.414, 6.554], [10.61, -0.045, 11.563], [9.152, 8.893, 6.477], [4.192, 6.049, 6.048], [2.104, 0.169, 5.404], [2.278, 7.878, 5.363], [9.487, 4.816, 5.458], [2.857, 1.955, 10.135], [0.777, 9.011, 11.91], [5.515, 5.344, 6.721], [2.284, 7.912, 8.445], [5.106, 9.625, 10.46], [2.138, 6.531, 7.623], [2.01, 1.713, 7.592], [8.941, 10.359, 9.062], [1.379, 7.574, 11.398], [10.149, 5.034, 11.433], [7.847, 3.604, 10.539], [3.814, 0.082, 8.472], [1.738, 9.137, 7.548], [0.13, 4.947, 9.863], [1.039, 1.051, 12.216], [5.151, 6.464, 10.772], [4.536, 2.51, 12.103], [5.223, 9.718, 12.056], [0.465, 4.179, 5.883], [3.65, 2.209, 5.606], [5.234, 8.236, 12.689], [7.671, 9.1, 22.275], [2.423, 2.089, 22.293], [7.692, 7.435, 18.154], [2.423, 9.094, 22.281], [4.866, 5.586, 22.342], [2.714, 7.278, 18.178], [6.295, 2.089, 20.801], [10.11, 2.093, 22.339], [7.67, 2.096, 22.269], [1.05, 9.094, 20.809], [10.112, 5.596, 22.333], [10.288, 3.844, 12.493], [10.306, 2.268, 14.898], [1.269, 9.057, 18.693], [3.809, 2.019, 18.37], [5.135, 2.058, 16.678], [7.717, 3.706, 18.13], [2.423, 5.596, 22.291], [4.866, 2.084, 22.337], [1.052, 2.095, 20.818], [2.795, 3.906, 18.134], [9.832, 5.584, 14.88], [10.436, 3.844, 20.523], [5.095, 9.164, 17.087], [2.459, 7.342, 20.329], [6.449, 9.086, 18.73], [9.462, 7.004, 17.439], [3.965, 3.592, 16.464], [7.707, 7.343, 20.324], [10.683, 5.594, 16.572], [10.434, 7.345, 20.517], [3.86, 7.852, 16.323], [2.462, 3.846, 20.336], [8.965, 7.344, 21.906], [3.715, 0.336, 21.914], [7.628, 0.374, 18.243], [3.851, 5.658, 18.164], [7.709, 3.852, 20.32], [2.606, 0.377, 18.222], [4.866, 9.086, 22.339], [9.429, 4.1, 17.238], [10.112, 9.094, 22.332], [8.962, 0.344, 21.903], [7.706, 0.345, 20.317], [1.075, 0.338, 16.809], [6.939, 5.575, 18.519], [10.434, 0.347, 20.519], [5.179, 0.337, 20.518], [3.785, 9.116, 18.59], [6.716, 3.471, 16.454], [5.184, 3.84, 20.526], [3.715, 7.336, 21.915], [6.444, 2.086, 18.642], [1.126, 2.607, 13.403], [8.962, 3.844, 21.906], [10.563, 8.855, 17.036], [6.297, 9.09, 20.807], [1.284, 2.162, 18.656], [8.8, 9.349, 17.786], [1.391, 7.328, 16.571], [2.459, 0.349, 20.329], [5.183, 7.338, 20.524], [1.331, 5.606, 18.646], [7.672, 5.595, 22.285], [8.942, 1.774, 17.834], [1.053, 5.595, 20.814], [6.301, 5.59, 20.812], [3.718, 3.837, 21.919], [10.663, 2.272, 16.912], [6.648, 7.781, 16.486], [3.895, 0.236, 16.514], [6.519, 0.22, 16.582], [4.143, 0.082, 12.885], [7.933, 9.173, 14.646], [10.257, 9.155, 15.138], [2.276, 9.423, 14.58], [4.638, 5.732, 13.304], [1.413, 3.883, 16.577], [8.252, 3.81, 14.3], [5.117, 5.664, 15.774]]}, "run_times": ["melt and quench of 2 cells with the learned potential PET-MAD, 64 runs (152 atoms): 2,449 to 5,325 s each on 4 vCPUs (AMD EPYC, Intel Xeon).", "r²SCAN relaxation, 127 runs (152 atoms): 85 to 1,193 s each on 16 vCPUs (AMD EPYC, Intel Xeon).", "HSE06 single point, 4 runs (152 atoms): 328 to 542 s each on 16 vCPUs (AMD EPYC)."]}